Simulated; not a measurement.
{"formula": "SrPdGa2Ge", "space_group": "Imm2", "property": "electric field gradients and quadrupole couplings", "method": {"name": "r²SCAN", "program": "our DFT code", "known_error": "In our tests on 74 crystals, 83 quadrupole couplings of various elements lay typically 10% from the measured ones, and within 25% four times in five, though small ones can be far off."}, "notes": ["The gradients are for atoms at rest. Vzz is the tensor's principal value of largest size. A coupling is the size of eQVzz/h, for the isotope's tabulated quadrupole moment Q (Stone, IAEA, INDC(NDS)-0833, 2021). A site's number counts its element's sites in the structure's order.", "The gradient at Pd is what is left of large parts that cancel. In our repeats of gradients over 0.3 × 10²¹ V/m² that passed our other checks, our DFT code's and VASP's sizes differed by over a quarter at 3 of 36 sites of Pd and 12 of 55 of Pt."], "caution": "Some of these results are doubtful; see the notes after them.", "values": {"sites": {"Sr": {"Vzz_1e21_V_per_m2": 0.66, "asymmetry": 0.11, "isotope": "87Sr", "quadrupole_coupling_size_MHz": 4.9, "highest_NQR_line_MHz": 0.816}, "Pd": {"Vzz_1e21_V_per_m2": 3.37, "asymmetry": 0.05, "isotope": "105Pd", "quadrupole_coupling_size_MHz": 53.8, "highest_NQR_line_MHz": 16.1}, "Ga1": {"Vzz_1e21_V_per_m2": -2.03, "asymmetry": 0.02, "Vzz_axis": "along a", "isotope": "69Ga", "quadrupole_coupling_size_MHz": 8.41, "highest_NQR_line_MHz": 4.21}, "Ga2": {"Vzz_1e21_V_per_m2": -3.39, "asymmetry": 0.01, "Vzz_axis": "along c", "isotope": "69Ga", "quadrupole_coupling_size_MHz": 14.0, "highest_NQR_line_MHz": 7.0}, "Ge": {"Vzz_1e21_V_per_m2": -3.81, "asymmetry": 0.88, "isotope": "73Ge", "quadrupole_coupling_size_MHz": 18.0, "highest_NQR_line_MHz": 2.81}}}, "structure": {"cell": {"a": 4.227, "b": 4.365, "c": 10.854}, "sites": [["Sr", "2a", 0, 0, 0], ["Pd", "2b", 0, 0.5, 0.2546], ["Ga", "2a", 0, 0, 0.621], ["Ga", "2b", 0, 0.5, 0.7481], ["Ge", "2a", 0, 0, 0.3835]], "relaxed_in": "r²SCAN", "starting_structure": "a calculated one from the Alexandria database"}, "ground_state": {"method": "r²SCAN", "program": "our DFT code", "energy_above_hull_meV_per_atom": 31, "magnetic_order": "none"}, "notes_on_the_results": {"notes": ["By Löwdin's projections, Ga1's p orbital along the axis of Vzz holds 0.81 electrons, and the two across it 0.71 each on average; Ga2's p orbital along the axis of Vzz holds 0.76 electrons, and the two across it 0.69 each on average. These counts move charge from anions to cations, so they compare only between sites with like neighbours, and to about 0.03 electron. In our tests an imbalance of under 0.2 electron followed the gradient poorly.", "At Sr, Pd and Ge, a coarser mesh of k-points may change the gradient by up to a quarter, or by 0.04 × 10²¹ V/m² where it is small.", "Where the asymmetry is near 1, Vzz's sign and axis say little."]}, "run_times": {"this_property": ["Our DFT code, r²SCAN single point with electric field gradients (5 atoms, 3,840 k-points): 32 s on 16 vCPUs (Intel Xeon).", "Our DFT code, r²SCAN single point with electric field gradients (5 atoms, 1,944 k-points): 74 s on 4 vCPUs (Intel Xeon).", "Our DFT code, r²SCAN single point (5 atoms, 864 k-points): 40 s on 4 vCPUs (Intel Xeon).", "Together these used 16 vCPU-minutes."]}}